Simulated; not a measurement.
{"material": "amorphous SiO₂/largely crystalline HfO₂ with an oxide layer of Rb", "family": "dipole layers between amorphous silica and largely crystalline hafnia", "design": {"dopant": "Rb", "codopant": null, "share": 50}, "added_cations_1e14_per_cm2": {"Rb": 7.26}, "method": "Learned potentials made this structure. NEP89 quenched the two films, and PET-MAD relaxed them, and then, with every mass set to 25 u, melted the middle of the stack at 5000 K, held it at 3200 K for 4.5 ps, cooled it to 1400 K in 9 ps and then to 100 K, and relaxed it. r²SCAN at 500 eV (PAW, Γ point, dipole correction) then relaxed it for up to 12 steps, towards 0.12 eV/Å. Atoms tagged 0 stayed where the potentials put them, and those tagged 2 moved as one body. The undoped stacks' and crystalline oxides' values were calculated beforehand in the DFT code, with the same PAW files. A threshold shift is the vacuum step of a blank, which is the same stack with a layer of HfO₂, less this stack's.", "check_against_measurements": "This method missed its check: for six elements, differences between mean shifts were 0.32 V off, where 0.25 was allowed and predicting no change gives 0.44. That supports a large change's direction, and not its size. The other quantities are unchecked. No measured shift was compared for Rb.", "limits": "There is no silicon channel, gate metal or fixed charge, and the layer was put at the interface by hand. The potentials have no explicit long-range electrostatics. PET-MAD's energies favour large dipoles more than r²SCAN's do, so it probably exaggerates differences between layers. The slab's free faces can set its gap. The melt's height is fixed by an assumed volume for each oxide, which the added thickness mostly repeats.", "note": "This is one small glass. Its step scatters from glass to glass by 0.6 to 1.2 V, depending on the layer, so only the mean of many is a prediction. A state's shares are as the DFT code divides it among the atoms, and another division would give other shares.", "zero_of_the_shifts": "The blank only adds HfO₂ to HfO₂, which should shift nothing, yet its vacuum step lies 0.26 ± 0.05 V from that of the stack with no layer, for an unknown cause. So the zero of these shifts is unsure by about that much, and those from the blank were mostly more negative than the measured ones.", "threshold_shift_of_all_cells_V": {"mean": -2.166, "standard_error": 0.126, "cells": 112, "mean_from_the_stack_with_no_layer": -1.906}, "r2SCAN": {"vacuum_step_hafnia_less_silica_eV": -0.308, "slab_gap_eV": 3.697, "highest_filled_state_shares": {"O": 0.92, "Si": 0.0, "Hf": 0.06, "Rb": 0.02}, "lowest_empty_state_shares": {"O": 0.61, "Si": 0.2, "Hf": 0.02, "Rb": 0.16}, "threshold_shift_V": -1.31, "largest_force_left_eV_per_angstrom": 0.054, "dopants": {"Rb": {"effective_coordination_number": 5.79, "oxygen_bond_angstrom": 2.94, "share_of_its_oxygens_on_Si": 0.69, "share_of_its_oxygens_on_Hf": 0.33}}, "Si_O_Si_bridges": 46, "oxygens_on_one_Si": 5, "O_O_bonds": 0}, "structure_from_the_learned_potentials": {"cell_angstrom": [10.5, 10.5, 30.0], "elements": "O O O O O O Si Si O Si Si O Si Si O O O Si O O O O O Si O Si O O O O O O Si O O Si Si Si O Si O O O O Si O O O Si O O Si Si Si O Si O O O Si O Si O O O Si O O O Si O O O Hf O Hf O O Hf O O O O O Hf Hf O O O O O O Hf O Hf O O O O Hf O O O O O O Hf Hf Hf Hf O O Hf O O O Hf Hf O O O Hf O O O Hf Hf Hf O Hf O O O Hf Hf O O Hf O O O O O Hf Rb Rb O Rb O O O Rb Rb Rb Rb Rb", "tags": "010010110101110000001111100001100101110110010101000011100010001111111111211221122212122212112112111122211112121122222122212122222121121112112111111111111111", "positions_angstrom": [[6.141, 8.973, 7.58], [9.78, 5.844, 10.863], [9.391, 1.949, 9.339], [10.166, 5.298, 6.533], [1.013, 7.675, 10.073], [6.963, 2.756, 8.692], [8.386, 3.178, 9.438], [1.264, 7.297, 13.572], [1.742, 6.793, 5.761], [4.741, 8.601, 10.59], [8.683, 5.002, 7.14], [8.314, 0.169, 11.417], [8.321, 5.282, 11.348], [5.529, 10.357, 14.384], [5.403, 3.307, 6.734], [3.148, 7.397, 7.938], [1.824, 9.548, 8.262], [3.17, 6.574, 6.534], [3.683, 3.306, 8.712], [4.172, 9.455, 9.329], [4.586, 7.016, 10.435], [6.316, 10.465, 12.924], [7.967, 8.318, 12.573], [2.93, 3.906, 10.098], [4.316, 4.509, 10.873], [0.199, 6.823, 6.284], [8.494, 9.266, 6.856], [4.538, 7.1, 5.805], [6.724, 8.22, 5.284], [5.953, 1.048, 15.302], [1.01, 2.33, 13.166], [7.877, 6.436, 6.918], [0.592, 8.653, 8.85], [1.822, 5.108, 9.957], [10.077, 9.801, 9.333], [9.279, 0.465, 10.084], [0.889, 6.216, 10.751], [6.542, 7.745, 15.829], [7.638, 0.006, 9.094], [8.571, 7.211, 13.568], [5.745, 8.796, 14.831], [3.407, 5.007, 6.785], [8.854, 4.558, 8.713], [0.073, 0.939, 11.133], [5.357, 8.448, 6.222], [8.233, 5.714, 12.927], [4.016, 9.436, 6.564], [6.276, 8.995, 10.772], [8.147, 7.855, 6.074], [7.968, 3.675, 6.454], [6.979, 1.038, 6.746], [7.304, 10.127, 7.567], [2.984, 9.792, 12.869], [5.341, 5.63, 10.19], [6.884, 8.568, 17.174], [4.506, 4.257, 7.701], [0.11, 7.644, 7.686], [5.345, 5.358, 8.614], [7.987, 7.403, 15.042], [3.329, 9.028, 8.013], [9.567, 7.525, 5.306], [6.842, 2.643, 7.082], [8.234, 3.663, 11.022], [10.149, 7.396, 13.71], [3.982, 8.866, 11.978], [7.238, 9.594, 11.919], [2.257, 2.664, 10.802], [1.784, 8.837, 13.36], [6.856, 5.766, 10.755], [1.351, 1.638, 11.803], [1.539, 6.374, 12.225], [3.88, 10.391, 14.085], [10.358, 3.596, 24.714], [3.334, 9.171, 19.564], [8.866, 7.981, 18.971], [10.357, 10.286, 23.189], [5.107, 9.168, 22.901], [6.857, 5.338, 21.117], [5.084, 6.671, 20.577], [5.106, 6.446, 22.702], [5.108, 3.916, 22.892], [6.855, 3.597, 24.711], [3.434, 3.78, 17.197], [8.607, 9.171, 22.896], [5.172, 1.355, 20.514], [6.857, 5.035, 23.182], [10.359, 6.402, 24.654], [10.355, 1.153, 24.666], [8.38, 2.775, 19.002], [1.606, 9.166, 22.897], [10.312, 5.294, 20.992], [3.296, 7.789, 20.969], [1.606, 7.694, 24.286], [5.342, 2.752, 19.004], [3.559, 4.058, 19.051], [8.608, 3.921, 22.9], [8.645, 10.439, 19.073], [1.64, 10.496, 19.079], [8.459, 5.316, 19.057], [6.87, 9.16, 19.075], [5.115, 1.195, 22.705], [8.607, 6.448, 22.699], [3.354, 8.842, 24.716], [6.848, 0.047, 20.935], [3.398, 0.03, 21.092], [10.426, 7.813, 20.948], [6.862, 3.984, 19.61], [1.607, 2.447, 24.29], [8.655, 6.677, 20.566], [5.106, 7.695, 24.288], [3.4, 5.287, 21.008], [0.047, 2.443, 20.208], [10.359, 5.033, 23.182], [3.358, 6.4, 24.658], [1.611, 6.443, 22.7], [10.355, 8.843, 24.713], [3.357, 10.28, 23.188], [10.387, 9.191, 19.52], [6.856, 6.403, 24.657], [6.857, 8.844, 24.714], [8.608, 1.201, 22.705], [1.599, 1.302, 20.622], [1.609, 3.914, 22.896], [1.935, 6.607, 14.805], [3.358, 3.594, 24.713], [3.358, 5.032, 23.183], [8.606, 7.698, 24.284], [5.108, 2.449, 24.287], [3.36, 1.152, 24.657], [8.573, 1.37, 20.494], [1.603, 1.194, 22.708], [6.873, 7.8, 20.587], [4.882, 7.995, 19.004], [6.857, 10.286, 23.19], [10.12, 4.066, 18.961], [10.332, 0.034, 21.077], [5.23, 5.291, 19.079], [8.607, 2.448, 24.291], [5.048, 10.455, 19.045], [3.183, 2.43, 20.235], [6.861, 1.154, 24.665], [10.256, 4.011, 17.115], [6.867, 2.552, 21.022], [1.598, 6.48, 20.566], [3.392, 6.67, 16.978], [4.461, 6.293, 13.469], [2.522, 0.465, 11.901], [8.872, 1.9, 13.601], [1.617, 5.021, 19.104], [5.763, 6.377, 15.868], [1.612, 7.967, 18.99], [10.114, 6.762, 16.71], [1.58, 3.865, 15.207], [6.222, 3.672, 16.221], [5.189, 1.421, 10.483], [3.628, 1.097, 16.796]]}, "structure_after_r2SCAN": {"cell_angstrom": [10.5, 10.5, 30.0], "elements": "O O O O O O Si Si O Si Si O Si Si O O O Si O O O O O Si O Si O O O O O O Si O O Si Si Si O Si O O O O Si O O O Si O O Si Si Si O Si O O O Si O Si O O O Si O O O Si O O O Hf O Hf O O Hf O O O O O Hf Hf O O O O O O Hf O Hf O O O O Hf O O O O O O Hf Hf Hf Hf O O Hf O O O Hf Hf O O O Hf O O O Hf Hf Hf O Hf O O O Hf Hf O O Hf O O O O O Hf Rb Rb O Rb O O O Rb Rb Rb Rb Rb", "tags": "010010110101110000001111100001100101110110010101000011100010001111111111211221122212122212112112111122211112121122222122212122222121121112112111111111111111", "positions_angstrom": [[6.141, 8.973, 7.58], [9.776, 5.834, 10.878], [9.391, 1.949, 9.339], [10.166, 5.298, 6.533], [1.008, 7.648, 10.063], [6.963, 2.756, 8.692], [8.385, 3.177, 9.44], [1.263, 7.153, 13.698], [1.742, 6.793, 5.761], [4.722, 8.615, 10.614], [8.683, 5.002, 7.14], [8.344, 0.094, 11.439], [8.326, 5.258, 11.368], [5.613, 10.271, 14.52], [5.403, 3.307, 6.734], [3.148, 7.397, 7.938], [1.824, 9.548, 8.262], [3.17, 6.574, 6.534], [3.683, 3.306, 8.712], [4.172, 9.455, 9.329], [4.597, 7.025, 10.46], [6.392, 10.348, 13.055], [7.98, 8.232, 12.638], [2.945, 3.878, 10.125], [4.336, 4.503, 10.877], [0.199, 6.823, 6.284], [8.494, 9.266, 6.856], [4.538, 7.1, 5.805], [6.724, 8.22, 5.284], [6.003, 1.022, 15.372], [0.819, 2.572, 13.086], [7.877, 6.436, 6.918], [0.592, 8.653, 8.85], [1.814, 5.064, 10.014], [10.077, 9.801, 9.333], [9.3, 0.466, 10.108], [0.888, 6.203, 10.788], [6.571, 7.561, 16.003], [7.638, 0.006, 9.094], [8.576, 7.117, 13.645], [5.883, 8.776, 15.114], [3.407, 5.007, 6.785], [8.854, 4.558, 8.713], [0.116, 0.922, 11.121], [5.357, 8.448, 6.222], [8.242, 5.644, 12.954], [4.016, 9.436, 6.564], [6.258, 9.0, 10.845], [8.147, 7.855, 6.074], [7.968, 3.675, 6.454], [6.979, 1.038, 6.746], [7.304, 10.127, 7.567], [2.972, 9.742, 13.025], [5.348, 5.633, 10.198], [7.028, 8.132, 17.439], [4.506, 4.257, 7.701], [0.11, 7.644, 7.686], [5.345, 5.358, 8.614], [7.965, 7.21, 15.117], [3.329, 9.028, 8.013], [9.567, 7.525, 5.306], [6.842, 2.643, 7.082], [8.22, 3.648, 11.016], [10.148, 7.337, 13.806], [3.892, 8.949, 11.937], [7.277, 9.524, 11.983], [2.346, 2.593, 10.846], [1.874, 8.683, 13.555], [6.864, 5.763, 10.765], [1.301, 1.706, 11.871], [1.528, 6.371, 12.261], [3.974, 10.215, 14.211], [10.535, 2.851, 25.068], [3.507, 8.42, 19.927], [9.006, 7.259, 19.305], [10.533, 9.541, 23.543], [5.284, 8.423, 23.255], [7.034, 4.597, 21.461], [5.265, 5.934, 20.918], [5.283, 5.701, 23.056], [5.284, 3.171, 23.246], [7.031, 2.852, 25.065], [3.572, 3.165, 17.546], [8.783, 8.426, 23.25], [5.334, 0.618, 20.87], [7.033, 4.29, 23.536], [10.536, 5.657, 25.008], [10.531, 0.408, 25.02], [8.577, 2.047, 19.367], [1.782, 8.421, 23.251], [10.472, 4.554, 21.329], [3.479, 7.047, 21.328], [1.782, 6.949, 24.64], [5.505, 2.022, 19.356], [3.73, 3.348, 19.42], [8.784, 3.176, 23.254], [8.832, 9.723, 19.426], [1.814, 9.746, 19.433], [8.623, 4.593, 19.39], [7.048, 8.461, 19.444], [5.291, 0.45, 23.059], [8.783, 5.703, 23.053], [3.53, 8.097, 25.07], [7.026, -0.699, 21.259], [3.576, -0.71, 21.444], [10.579, 7.073, 21.291], [7.041, 3.227, 19.966], [1.783, 1.702, 24.644], [8.811, 5.938, 20.916], [5.283, 6.95, 24.642], [3.588, 4.544, 21.345], [0.249, 1.703, 20.52], [10.535, 4.288, 23.536], [3.534, 5.654, 25.012], [1.788, 5.698, 23.054], [10.532, 8.098, 25.067], [3.533, 9.535, 23.542], [10.559, 8.445, 19.872], [7.032, 5.658, 25.011], [7.034, 8.099, 25.068], [8.784, 0.456, 23.059], [1.776, 0.553, 20.976], [1.785, 3.169, 23.25], [1.893, 6.351, 14.89], [3.534, 2.848, 25.067], [3.534, 4.287, 23.537], [8.782, 6.953, 24.638], [5.285, 1.704, 24.641], [3.536, 0.406, 25.011], [8.771, 0.637, 20.846], [1.779, 0.449, 23.062], [7.038, 7.066, 20.929], [5.051, 7.253, 19.333], [7.034, 9.541, 23.544], [10.298, 3.353, 19.296], [10.511, -0.706, 21.424], [5.42, 4.562, 19.406], [8.784, 1.703, 24.645], [5.214, 9.73, 19.404], [3.348, 1.688, 20.563], [7.038, 0.409, 25.019], [10.441, 3.389, 17.44], [7.043, 1.802, 21.372], [1.766, 5.742, 20.926], [3.324, 6.022, 17.21], [4.449, 6.341, 13.535], [2.395, 0.531, 12.296], [8.851, 1.719, 13.83], [1.792, 4.288, 19.488], [5.677, 6.259, 15.938], [1.785, 7.216, 19.36], [9.849, 6.065, 16.901], [1.746, 3.412, 15.446], [6.169, 3.515, 16.551], [5.212, 1.423, 10.586], [3.947, 0.488, 17.215]]}, "run_times": ["melt and quench of 2 cells with the learned potential PET-MAD, 64 runs (156 atoms): 2,021 to 5,232 s each on 4 vCPUs (AMD EPYC, Intel Xeon).", "r²SCAN relaxation, 121 runs (156 atoms): 140 to 1,164 s each on 16 vCPUs (AMD EPYC, Intel Xeon).", "HSE06 single point, 4 runs (156 atoms): 389 to 1,005 s each on 16 vCPUs (AMD EPYC, Intel Xeon)."]}